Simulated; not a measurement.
{"formula": "Nb3Fe8Zn", "space_group": "R3m", "property": "magnetic moments under pressure", "method": {"name": "r²SCAN, from cells of slightly less and more volume with the shape and atoms relaxed, at 0 K", "program": "dft", "known_error": "In our tests of r²SCAN on three strongly magnetic metals, the net moment's fall with pressure was within 12% of the measured one in two of them, but three times too small in YFe₂, and in 29 crystals whose d ln m/d ln V was 1 or more, another meta-GGA found no magnetic order in half, and typically differed by a factor of two in the rest."}, "notes": ["The remaining notes are on the crystal's structure and ground state.", "r²SCAN puts the magnetic metals Cr, Fe and Co too low in energy beside many of their compounds, so one that has been made can seem unstable, most of all where that element is among its competing phases.", "r²SCAN can give a metal moments that are too large, or that the real one lacks, and can choose the wrong order."], "values": {"log_moment_slope_with_log_volume": 1.41, "hydrostatic_bulk_modulus_GPa": 158}, "structure": {"cell": {"a": 4.826, "c": 23.717}, "sites": [["Nb", "3a", 0, 0, 0], ["Nb", "3a", 0, 0, 0.127], ["Nb", "3a", 0, 0, 0.5056], ["Fe", "3a", 0, 0, 0.3146], ["Fe", "3a", 0, 0, 0.8145], ["Fe", "9b", 0.1666, 0.8334, 0.3976], ["Fe", "9b", 0.1675, 0.8325, 0.8984], ["Zn", "3a", 0, 0, 0.6282]], "relaxed_in": "r²SCAN", "starting_structure": "a calculated one from the Alexandria database"}, "ground_state": {"method": "r²SCAN", "program": "dft", "energy_above_hull_meV_per_atom": 39, "magnetic_order": "ferrimagnetic"}, "notes_on_the_results": {"notes": ["With 2% less and more volume (steps of 0.02 in ln V), and the shape and atoms relaxed, in the same magnetic order, the pressure changes by +3.26 and −3.04 GPa, which is a bulk modulus of 158 GPa. Each 1% of volume changes a by 0.34% and c by 0.33%.", "The integral of the spin density's size, which is 1.91 μB per atom, changes by −2.97% when squeezed and by +2.68% when stretched, so d ln m/d ln V is 1.41. The net moment changes by −0.436 and +0.395 μB per formula unit."]}, "run_times": {"this_property": ["r²SCAN relaxation in a fixed cell, 5 runs (12 atoms, 500 k-points, spin-polarised): from 29 s (3 steps) to 45 s (4 steps) on 16 vCPUs, summing to 3.1 min."]}}